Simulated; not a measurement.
{"series": "on several surfaces: first SiH₃(NiPr₂) binds at X–H and loses NiPr₂ as HNiPr₂; and in this step the grafted group loses H as H₂ to another X–H", "what_changes": "the surface", "about": "These values are gathered from the members' own records, and the series may have further members that aren't given here. A pair of members is compared in the methods that have both. The methods disagree on it if two put it in opposite orders, each by more than any stated margin, and it's otherwise too close to tell if one is within that margin. Signs are counted likewise. A percentage is null where the mean size is within the margin. Agreement between methods doesn't show that they're right.", "quantities": [{"quantity": "the barrier from the lowest earlier minimum on the surface to the saddle, in eV", "methods_and_checks": [{"for": ["amorphous InGaZnO₄ with 6.9 OH per nm²", "hydroxylated α-Al₂O₃(0001), with 15.3 bridging OH per nm²"], "about": "Plane-wave PAW DFT on slabs in the DFT code, with no zero-point terms. A learned potential proposed the structures, r²SCAN+rVV10 converged them, and any other method is a single point on those. This sort of step missed our check against measurements. Against 4 measured apparent activation energies, of silanes with silica's OH and of water with Al–CH₃, with zero-point terms added, r²SCAN+rVV10 was off by 0.27 eV on average (31% of their mean size), and too low in 2. On the same structures the error was 0.26 eV (30%) in HSE06-D3(BJ), 0.28 eV (33%) in rev-vdW-DF2, 0.48 eV (56%) in RPBE. Of 5 differences over 0.3 eV between those cases, r²SCAN+rVV10 had the right sign in 3, and was off by 0.45 eV (55%) on average. One reference was measured in supercritical CO₂, and one is our slope through two measured rates. No barrier of a metal precursor, or on a nitride, was checked. As a rough test of energies, one molecule's ligand exchanges in r²SCAN+rVV10 released this share of a whole cycle's measured heat, which includes the film's condensation: 72% for Al₂O₃. RPBE has no dispersion term, so can put a state that dispersion binds, as it does a large adsorbed molecule, far too high. The methods' agreement is therefore also counted without it."}, {"for": ["amorphous SiO₂ with 4.1 OH per nm²", "β-Si₃N₄(0001) with 6.0 NH₂ and 6.0 NH per nm²"], "about": "Plane-wave PAW DFT on slabs in the DFT code, with no zero-point terms. A learned potential proposed the structures, r²SCAN+rVV10 converged them, and any other method is a single point on those. This sort of step missed our check against measurements. Against 4 measured apparent activation energies, of silanes with silica's OH and of water with Al–CH₃, with zero-point terms added, r²SCAN+rVV10 was off by 0.27 eV on average (31% of their mean size), and too low in 2. On the same structures the error was 0.26 eV (30%) in HSE06-D3(BJ), 0.28 eV (33%) in rev-vdW-DF2, 0.48 eV (56%) in RPBE. Of 5 differences over 0.3 eV between those cases, r²SCAN+rVV10 had the right sign in 3, and was off by 0.45 eV (55%) on average. One reference was measured in supercritical CO₂, and one is our slope through two measured rates. No barrier of a metal precursor, or on a nitride, was checked. As a rough test of energies, one molecule's ligand exchanges in r²SCAN+rVV10 released this share of a whole cycle's measured heat, which includes the film's condensation: 72% for Al₂O₃. RPBE has no dispersion term, so can put a state that dispersion binds, as it does a large adsorbed molecule, far too high. The methods' agreement is therefore also counted without it. A value “on a cluster” is a hybrid's on the slab, corrected to the named method on a cluster that is cut from it, and so isn't independent of that hybrid's."}], "members": [{"member": "amorphous InGaZnO₄ with 6.9 OH per nm²", "note": "Its own record lists a doubt. Its step draws two distant sites together, and its energies may be far lower at a closer pair. It lies at whichever site of one amorphous patch its own search chose, so a difference from another member can be that of their sites.", "r²SCAN+rVV10": 1.13, "HSE06-D3(BJ)": 1.19, "rev-vdW-DF2": 1.18, "RPBE": 1.4, "ωB97M-V": 1.31}, {"member": "amorphous SiO₂ with 4.1 OH per nm²", "note": "Its first exchange was kept to paired silanols, and so may be at another site than that exchange's own record has. It lies at whichever site of one amorphous patch its own search chose, so a difference from another member can be that of their sites.", "r²SCAN+rVV10": 1.16, "CCSD(T) on a cluster": 1.51, "HSE06-D3(BJ)": 1.29, "rev-vdW-DF2": 1.18, "RPBE": 1.39, "ωB97M-V": 1.45}, {"member": "hydroxylated α-Al₂O₃(0001), with 15.3 bridging OH per nm²", "r²SCAN+rVV10": 1.37, "HSE06-D3(BJ)": 1.37, "rev-vdW-DF2": 1.34, "RPBE": 1.41, "ωB97M-V": 1.52}, {"member": "β-Si₃N₄(0001) with 6.0 NH₂ and 6.0 NH per nm²", "r²SCAN+rVV10": 2.12, "CCSD(T) on a cluster": 2.33, "HSE06-D3(BJ)": 2.14, "rev-vdW-DF2": 2.12, "RPBE": 2.46, "ωB97M-V": 2.31}], "agreement": {"margin": 0.03, "all methods but RPBE and CCSD(T) on a cluster": {"on_each_member's_sign": {"agree": 4, "disagree": 0}, "on_each_pair's_order": {"agree": 5, "disagree": 0, "too_close_to_tell": 1}}, "all methods": {"on_each_member's_sign": {"agree": 4, "disagree": 0}, "on_each_pair's_order": {"agree": 3, "disagree": 0, "too_close_to_tell": 3}}, "HSE06-D3(BJ) against r²SCAN+rVV10": {"on_each_member's_sign": {"agree": 4, "disagree": 0}, "on_each_pair's_order": {"agree": 5, "disagree": 0, "too_close_to_tell": 1}, "mean_difference": 0.0525, "mean_absolute_difference_as_percent_of_the_mean_size": 3.6, "mean_absolute_difference_in_changes_between_members_as_percent_of_their_mean_size": 13.5}, "rev-vdW-DF2 against r²SCAN+rVV10": {"on_each_member's_sign": {"agree": 4, "disagree": 0}, "on_each_pair's_order": {"agree": 5, "disagree": 0, "too_close_to_tell": 1}, "mean_difference": 0.01, "mean_absolute_difference_as_percent_of_the_mean_size": 1.7, "mean_absolute_difference_in_changes_between_members_as_percent_of_their_mean_size": 8.2}, "ωB97M-V against r²SCAN+rVV10": {"on_each_member's_sign": {"agree": 4, "disagree": 0}, "on_each_pair's_order": {"agree": 5, "disagree": 0, "too_close_to_tell": 1}, "mean_difference": 0.203, "mean_absolute_difference_as_percent_of_the_mean_size": 14.0, "mean_absolute_difference_in_changes_between_members_as_percent_of_their_mean_size": 13.5}, "RPBE against r²SCAN+rVV10": {"on_each_member's_sign": {"agree": 4, "disagree": 0}, "on_each_pair's_order": {"agree": 3, "disagree": 0, "too_close_to_tell": 3}, "mean_difference": 0.22, "mean_absolute_difference_as_percent_of_the_mean_size": 15.2, "mean_absolute_difference_in_changes_between_members_as_percent_of_their_mean_size": 29.6}, "CCSD(T) on a cluster against r²SCAN+rVV10": {"on_each_member's_sign": {"agree": 2, "disagree": 0}, "on_each_pair's_order": {"agree": 1, "disagree": 0}, "mean_difference": 0.28, "mean_absolute_difference_as_percent_of_the_mean_size": 17.1, "mean_absolute_difference_in_changes_between_members_as_percent_of_their_mean_size": 14.6}}}, {"quantity": "the largest rise on the whole way from the reactants to the products, any desorption included, in eV", "methods_and_checks": [{"for": ["amorphous InGaZnO₄ with 6.9 OH per nm²", "hydroxylated α-Al₂O₃(0001), with 15.3 bridging OH per nm²"], "about": "Plane-wave PAW DFT on slabs in the DFT code, with no zero-point terms. A learned potential proposed the structures, r²SCAN+rVV10 converged them, and any other method is a single point on those. This sort of step missed our check against measurements. Against 4 measured apparent activation energies, of silanes with silica's OH and of water with Al–CH₃, with zero-point terms added, r²SCAN+rVV10 was off by 0.27 eV on average (31% of their mean size), and too low in 2. On the same structures the error was 0.26 eV (30%) in HSE06-D3(BJ), 0.28 eV (33%) in rev-vdW-DF2, 0.48 eV (56%) in RPBE. Of 5 differences over 0.3 eV between those cases, r²SCAN+rVV10 had the right sign in 3, and was off by 0.45 eV (55%) on average. One reference was measured in supercritical CO₂, and one is our slope through two measured rates. No barrier of a metal precursor, or on a nitride, was checked. As a rough test of energies, one molecule's ligand exchanges in r²SCAN+rVV10 released this share of a whole cycle's measured heat, which includes the film's condensation: 72% for Al₂O₃. RPBE has no dispersion term, so can put a state that dispersion binds, as it does a large adsorbed molecule, far too high. The methods' agreement is therefore also counted without it."}, {"for": ["amorphous SiO₂ with 4.1 OH per nm²", "β-Si₃N₄(0001) with 6.0 NH₂ and 6.0 NH per nm²"], "about": "Plane-wave PAW DFT on slabs in the DFT code, with no zero-point terms. A learned potential proposed the structures, r²SCAN+rVV10 converged them, and any other method is a single point on those. This sort of step missed our check against measurements. Against 4 measured apparent activation energies, of silanes with silica's OH and of water with Al–CH₃, with zero-point terms added, r²SCAN+rVV10 was off by 0.27 eV on average (31% of their mean size), and too low in 2. On the same structures the error was 0.26 eV (30%) in HSE06-D3(BJ), 0.28 eV (33%) in rev-vdW-DF2, 0.48 eV (56%) in RPBE. Of 5 differences over 0.3 eV between those cases, r²SCAN+rVV10 had the right sign in 3, and was off by 0.45 eV (55%) on average. One reference was measured in supercritical CO₂, and one is our slope through two measured rates. No barrier of a metal precursor, or on a nitride, was checked. As a rough test of energies, one molecule's ligand exchanges in r²SCAN+rVV10 released this share of a whole cycle's measured heat, which includes the film's condensation: 72% for Al₂O₃. RPBE has no dispersion term, so can put a state that dispersion binds, as it does a large adsorbed molecule, far too high. The methods' agreement is therefore also counted without it. A value “on a cluster” is a hybrid's on the slab, corrected to the named method on a cluster that is cut from it, and so isn't independent of that hybrid's."}], "members": [{"member": "amorphous InGaZnO₄ with 6.9 OH per nm²", "note": "Its own record lists a doubt. Its step draws two distant sites together, and its energies may be far lower at a closer pair. It lies at whichever site of one amorphous patch its own search chose, so a difference from another member can be that of their sites.", "r²SCAN+rVV10": 1.13, "HSE06-D3(BJ)": 1.19, "rev-vdW-DF2": 1.18, "RPBE": 1.4, "ωB97M-V": 1.31}, {"member": "amorphous SiO₂ with 4.1 OH per nm²", "note": "Its first exchange was kept to paired silanols, and so may be at another site than that exchange's own record has. It lies at whichever site of one amorphous patch its own search chose, so a difference from another member can be that of their sites.", "r²SCAN+rVV10": 1.16, "CCSD(T) on a cluster": 1.51, "HSE06-D3(BJ)": 1.29, "rev-vdW-DF2": 1.18, "RPBE": 1.39, "ωB97M-V": 1.45}, {"member": "hydroxylated α-Al₂O₃(0001), with 15.3 bridging OH per nm²", "r²SCAN+rVV10": 1.37, "HSE06-D3(BJ)": 1.37, "rev-vdW-DF2": 1.34, "RPBE": 1.41, "ωB97M-V": 1.52}, {"member": "β-Si₃N₄(0001) with 6.0 NH₂ and 6.0 NH per nm²", "r²SCAN+rVV10": 2.12, "CCSD(T) on a cluster": 2.33, "HSE06-D3(BJ)": 2.14, "rev-vdW-DF2": 2.12, "RPBE": 2.46, "ωB97M-V": 2.31}], "agreement": {"margin": 0.03, "all methods but RPBE and CCSD(T) on a cluster": {"on_each_member's_sign": {"agree": 4, "disagree": 0}, "on_each_pair's_order": {"agree": 5, "disagree": 0, "too_close_to_tell": 1}}, "all methods": {"on_each_member's_sign": {"agree": 4, "disagree": 0}, "on_each_pair's_order": {"agree": 3, "disagree": 0, "too_close_to_tell": 3}}, "HSE06-D3(BJ) against r²SCAN+rVV10": {"on_each_member's_sign": {"agree": 4, "disagree": 0}, "on_each_pair's_order": {"agree": 5, "disagree": 0, "too_close_to_tell": 1}, "mean_difference": 0.0525, "mean_absolute_difference_as_percent_of_the_mean_size": 3.6, "mean_absolute_difference_in_changes_between_members_as_percent_of_their_mean_size": 13.5}, "rev-vdW-DF2 against r²SCAN+rVV10": {"on_each_member's_sign": {"agree": 4, "disagree": 0}, "on_each_pair's_order": {"agree": 5, "disagree": 0, "too_close_to_tell": 1}, "mean_difference": 0.01, "mean_absolute_difference_as_percent_of_the_mean_size": 1.7, "mean_absolute_difference_in_changes_between_members_as_percent_of_their_mean_size": 8.2}, "ωB97M-V against r²SCAN+rVV10": {"on_each_member's_sign": {"agree": 4, "disagree": 0}, "on_each_pair's_order": {"agree": 5, "disagree": 0, "too_close_to_tell": 1}, "mean_difference": 0.203, "mean_absolute_difference_as_percent_of_the_mean_size": 14.0, "mean_absolute_difference_in_changes_between_members_as_percent_of_their_mean_size": 13.5}, "RPBE against r²SCAN+rVV10": {"on_each_member's_sign": {"agree": 4, "disagree": 0}, "on_each_pair's_order": {"agree": 3, "disagree": 0, "too_close_to_tell": 3}, "mean_difference": 0.22, "mean_absolute_difference_as_percent_of_the_mean_size": 15.2, "mean_absolute_difference_in_changes_between_members_as_percent_of_their_mean_size": 29.6}, "CCSD(T) on a cluster against r²SCAN+rVV10": {"on_each_member's_sign": {"agree": 2, "disagree": 0}, "on_each_pair's_order": {"agree": 1, "disagree": 0}, "mean_difference": 0.28, "mean_absolute_difference_as_percent_of_the_mean_size": 17.1, "mean_absolute_difference_in_changes_between_members_as_percent_of_their_mean_size": 14.6}}}, {"quantity": "the reaction energy, in eV", "methods_and_checks": [{"for": ["amorphous InGaZnO₄ with 6.9 OH per nm²", "hydroxylated α-Al₂O₃(0001), with 15.3 bridging OH per nm²"], "about": "Plane-wave PAW DFT on slabs in the DFT code, with no zero-point terms. A learned potential proposed the structures, r²SCAN+rVV10 converged them, and any other method is a single point on those. This sort of step missed our check against measurements. Against 4 measured apparent activation energies, of silanes with silica's OH and of water with Al–CH₃, with zero-point terms added, r²SCAN+rVV10 was off by 0.27 eV on average (31% of their mean size), and too low in 2. On the same structures the error was 0.26 eV (30%) in HSE06-D3(BJ), 0.28 eV (33%) in rev-vdW-DF2, 0.48 eV (56%) in RPBE. Of 5 differences over 0.3 eV between those cases, r²SCAN+rVV10 had the right sign in 3, and was off by 0.45 eV (55%) on average. One reference was measured in supercritical CO₂, and one is our slope through two measured rates. No barrier of a metal precursor, or on a nitride, was checked. As a rough test of energies, one molecule's ligand exchanges in r²SCAN+rVV10 released this share of a whole cycle's measured heat, which includes the film's condensation: 72% for Al₂O₃. RPBE has no dispersion term, so can put a state that dispersion binds, as it does a large adsorbed molecule, far too high. The methods' agreement is therefore also counted without it."}, {"for": ["amorphous SiO₂ with 4.1 OH per nm²", "β-Si₃N₄(0001) with 6.0 NH₂ and 6.0 NH per nm²"], "about": "Plane-wave PAW DFT on slabs in the DFT code, with no zero-point terms. A learned potential proposed the structures, r²SCAN+rVV10 converged them, and any other method is a single point on those. This sort of step missed our check against measurements. Against 4 measured apparent activation energies, of silanes with silica's OH and of water with Al–CH₃, with zero-point terms added, r²SCAN+rVV10 was off by 0.27 eV on average (31% of their mean size), and too low in 2. On the same structures the error was 0.26 eV (30%) in HSE06-D3(BJ), 0.28 eV (33%) in rev-vdW-DF2, 0.48 eV (56%) in RPBE. Of 5 differences over 0.3 eV between those cases, r²SCAN+rVV10 had the right sign in 3, and was off by 0.45 eV (55%) on average. One reference was measured in supercritical CO₂, and one is our slope through two measured rates. No barrier of a metal precursor, or on a nitride, was checked. As a rough test of energies, one molecule's ligand exchanges in r²SCAN+rVV10 released this share of a whole cycle's measured heat, which includes the film's condensation: 72% for Al₂O₃. RPBE has no dispersion term, so can put a state that dispersion binds, as it does a large adsorbed molecule, far too high. The methods' agreement is therefore also counted without it. A value “on a cluster” is a hybrid's on the slab, corrected to the named method on a cluster that is cut from it, and so isn't independent of that hybrid's."}], "members": [{"member": "amorphous InGaZnO₄ with 6.9 OH per nm²", "note": "Its own record lists a doubt. Its step draws two distant sites together, and its energies may be far lower at a closer pair. It lies at whichever site of one amorphous patch its own search chose, so a difference from another member can be that of their sites.", "r²SCAN+rVV10": -0.75, "HSE06-D3(BJ)": -0.61, "rev-vdW-DF2": -0.65, "RPBE": -0.62, "ωB97M-V": -0.7}, {"member": "amorphous SiO₂ with 4.1 OH per nm²", "note": "Its first exchange was kept to paired silanols, and so may be at another site than that exchange's own record has. It lies at whichever site of one amorphous patch its own search chose, so a difference from another member can be that of their sites.", "r²SCAN+rVV10": -0.72, "CCSD(T) on a cluster": -0.74, "HSE06-D3(BJ)": -0.57, "rev-vdW-DF2": -0.65, "RPBE": -0.57, "ωB97M-V": -0.71}, {"member": "hydroxylated α-Al₂O₃(0001), with 15.3 bridging OH per nm²", "r²SCAN+rVV10": -0.32, "HSE06-D3(BJ)": -0.28, "rev-vdW-DF2": -0.34, "RPBE": -0.41, "ωB97M-V": -0.32}, {"member": "β-Si₃N₄(0001) with 6.0 NH₂ and 6.0 NH per nm²", "r²SCAN+rVV10": 0.06, "CCSD(T) on a cluster": 0.0, "HSE06-D3(BJ)": 0.08, "rev-vdW-DF2": 0.07, "RPBE": 0.23, "ωB97M-V": 0.02}], "agreement": {"margin": 0.03, "all methods but RPBE and CCSD(T) on a cluster": {"on_each_member's_sign": {"agree": 3, "disagree": 0, "too_close_to_tell": 1}, "on_each_pair's_order": {"agree": 5, "disagree": 0, "too_close_to_tell": 1}}, "all methods": {"on_each_member's_sign": {"agree": 3, "disagree": 0, "too_close_to_tell": 1}, "on_each_pair's_order": {"agree": 5, "disagree": 0, "too_close_to_tell": 1}}, "HSE06-D3(BJ) against r²SCAN+rVV10": {"on_each_member's_sign": {"agree": 4, "disagree": 0}, "on_each_pair's_order": {"agree": 5, "disagree": 0, "too_close_to_tell": 1}, "mean_difference": 0.0875, "mean_absolute_difference_as_percent_of_the_mean_size": 18.9, "mean_absolute_difference_in_changes_between_members_as_percent_of_their_mean_size": 17.3}, "rev-vdW-DF2 against r²SCAN+rVV10": {"on_each_member's_sign": {"agree": 4, "disagree": 0}, "on_each_pair's_order": {"agree": 5, "disagree": 0, "too_close_to_tell": 1}, "mean_difference": 0.04, "mean_absolute_difference_as_percent_of_the_mean_size": 10.8, "mean_absolute_difference_in_changes_between_members_as_percent_of_their_mean_size": 14.8}, "ωB97M-V against r²SCAN+rVV10": {"on_each_member's_sign": {"agree": 3, "disagree": 0, "too_close_to_tell": 1}, "on_each_pair's_order": {"agree": 5, "disagree": 0, "too_close_to_tell": 1}, "mean_difference": 0.005, "mean_absolute_difference_as_percent_of_the_mean_size": 5.4, "mean_absolute_difference_in_changes_between_members_as_percent_of_their_mean_size": 9.9}, "RPBE against r²SCAN+rVV10": {"on_each_member's_sign": {"agree": 4, "disagree": 0}, "on_each_pair's_order": {"agree": 5, "disagree": 0, "too_close_to_tell": 1}, "mean_difference": 0.09, "mean_absolute_difference_as_percent_of_the_mean_size": 29.2, "mean_absolute_difference_in_changes_between_members_as_percent_of_their_mean_size": 28.3}, "CCSD(T) on a cluster against r²SCAN+rVV10": {"on_each_member's_sign": {"agree": 1, "disagree": 0, "too_close_to_tell": 1}, "on_each_pair's_order": {"agree": 1, "disagree": 0}, "mean_difference": -0.04, "mean_absolute_difference_as_percent_of_the_mean_size": 10.3, "mean_absolute_difference_in_changes_between_members_as_percent_of_their_mean_size": 5.1}}}]}